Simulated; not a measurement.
{"formula": "BaCu2S2", "space_group": "Pnma", "property": "lattice thermal conductivity", "of": {"temperature_K": 600}, "method": {"name": "the phonons' Boltzmann equation with three-phonon, four-phonon and isotope scattering, and wave-like tunnelling between branches, on forces from r²SCAN", "program": "The DFT code, phono3py 4.13 and FourPhonon 1.3, with our own scripts for the force constants", "known_error": "In our tests near 300 K, some in PBEsol, crystals that were too anharmonic for this method or had imaginary modes came out at 0.3 to 4 times the measured value."}, "notes": ["An element's sites are numbered in the order in which the structure lists them.", "Wavevectors q are in the reciprocal axes of the conventional cell.", "The remaining notes are on the crystal's structure and ground state.", "A real form can lie above another if it is made at high pressure or temperature. DFT can also misrank two forms, as r²SCAN puts rutile above anatase, and hcp Co above bcc.", "r²SCAN puts Cu's and Ag's filled d levels too high, so such a compound's gap is typically 0.6 to 1.1 eV too narrow, and can close."], "caution": "Some of these results are doubtful; see the notes after them.", "values": {"conductivity_W_per_m_K": null}, "structure": {"cell": {"a": 9.238, "b": 4.026, "c": 10.356}, "sites": [["Ba", "4c", 0.2394, 0.25, 0.1759], ["Cu", "4c", 0.0567, 0.25, 0.8858], ["Cu", "4c", 0.0828, 0.25, 0.4561], ["S", "4c", 0.3433, 0.25, 0.4586], ["S", "4c", 0.4814, 0.25, 0.8332]], "relaxed_in": "r²SCAN", "starting_structure": "a measured one from the Crystallography Open Database"}, "ground_state": {"method": "r²SCAN", "program": "dft", "energy_above_hull_meV_per_atom": 9, "magnetic_order": "none"}, "notes_on_the_results": {"notes": ["The conductivity isn't settled, since in displacements as large as thermal motion's at 600 K the cubic forces are 34.6% of the harmonic ones, and we trust force constants of the lattice at rest only up to 30%. The fitted force constants give no imaginary phonon.", "Its phonons' widths are on average 21.5% of their frequencies, counting none as over 100%, where we trust this perturbation theory only up to 8%. Without four-phonon scattering, whose calculated rates are unsure once they are so high, the mean width would be 12.8%. The solution itself came to 0.44 W/(m K), as a mean over directions. That and the figures below may be far off, and count as no values. In our tests, crystals that were too anharmonic mostly came out at 0.4 to 0.9 times their measured conductivities, but CuI at 4 times. The force constants were fitted to the forces in 70 randomly displaced supercells, with Born charges found by perturbation theory with r²SCAN.", "By direction, the solution came to 0.40 W/(m K) along a, 0.49 along b and 0.43 along c.", "The heat capacity is 2.12 MJ/(m³ K). In displacements as large as classical thermal motion's, the cubic forces are 35% of the harmonic ones. The strongest bonds set that figure, which says little of a loosely held atom. Over all the modes, most of which carry little heat, the phonons' widths are on average 21.5% of their frequencies, and would be 12.8% without four-phonon scattering. Four-phonon collisions make 31% of the scattering of those that carry the heat.", "Half of the heat is carried by phonons below 35 cm⁻¹, and nine tenths below 136, in a spectrum that reaches 299 and whose widest gap runs from 140 to 158. Half is carried by free paths of over 3.1 nm, in modes that hold 0.48% of the heat capacity. Half is carried by phonons that are faster than 2.0 km/s, and half by those that live longer than 1.5 ps. These medians follow whichever modes still carry the heat, so more scattering can raise them.", "By frequency, in steps of 25 cm⁻¹ from zero, the shares of the heat are 28, 37, 12, 6, 6, 1, 0, 2, 2 and 2%, with 3% above 250. By branch, counted from the lowest at each wavevector, the first 6 carry 24, 28, 16, 2, 3 and 1%, and the other 54 together 26%.", "These are the 8 modes with the largest shares of the heat on this mesh of 325 wavevectors, each with its number of equivalent wavevectors, its frequency, speed and lifetime, and their joint share: branch 1 at q = (0, 1/13, 0), ×2, 16 cm⁻¹, 2.5 km/s, 12 ps, 4.5%; branch 3 at q = (1/5, 0, 0), ×2, 29 cm⁻¹, 3.7 km/s, 4.3 ps, 4.2%; branch 2 at q = (1/5, 0, 0), ×2, 20 cm⁻¹, 2.7 km/s, 7.9 ps, 4.1%; branch 2 at q = (0, 1/13, 0), ×2, 18 cm⁻¹, 2.7 km/s, 8.4 ps, 3.7%; branch 3 at q = (0, 1/13, 0), ×2, 30 cm⁻¹, 4.4 km/s, 3.0 ps, 3.5%; branch 2 at q = (0, 0, 1/5), ×2, 16 cm⁻¹, 2.4 km/s, 9.6 ps, 3.4%; branch 2 at q = (1/5, 0, 1/5), ×4, 25 cm⁻¹, 2.4 km/s, 4.0 ps, 2.7%; branch 1 at q = (1/5, 1/13, 0), ×4, 21 cm⁻¹, 2.0 km/s, 5.8 ps, 2.6%. The modes nearest Γ also stand for the longer waves that the mesh misses, so their shares, and those of the lowest frequencies, depend on the mesh. The four-phonon rates are sampled at random, so the lifetime and share of a mode that is scattered mostly that way can be far off.", "It would be 26% higher without four-phonon scattering, the same with one isotope of each element, and the same by relaxation times, which treat every collision as resisting the flow. Tunnelling between modes gives 56% of it, or 0.25 W/(m K), which is left out of the shares of the heat above. Our own correction for the longest sound waves, which phono3py's mesh samples poorly, gives 8% of the conductivity. In grains of 100 nm, whose walls scatter every phonon, it is 0.42 W/(m K), or 95% as much. Of the heat in those grains, tunnelling aside, half is carried below 39 cm⁻¹ and nine tenths below 177, and the lowest three branches carry 65%. With the bulk crystal's tunnelling, the conductivity within such a grain is 0.38 W/(m K) along a, 0.47 along b and 0.42 along c. Tunnelling isn't calculated again for the mean values without four-phonon scattering, with one isotope of each element and in grains, but is held at 0.25 W/(m K).", "By the fitted force constants, the lowest optical mode at Γ is 47 cm⁻¹, with 48% of its kinetic energy on Ba and 47% on Cu (44% on Cu1); and the lowest mode of the waves that double the cell, at q = (0, 0, 1/2), is 33 cm⁻¹, moving the atoms mostly along a, with 46% of its kinetic energy on Ba, 42% on Cu (26% on Cu1 and 16% on Cu2) and 12% on S. Under 40 cm⁻¹ the fit can be off by tens of cm⁻¹, and can hide a weak instability.", "At 600 K its phonons are strongly damped. Heat then also shifts their frequencies, which is left out, and can change the value by a third or more.", "A separate calculation of its harmonic spectrum, by frozen waves, found no imaginary mode at its own wavevectors.", "The remaining notes are on the crystal's structure and ground state.", "The crystal lies 9 meV per atom above another structure of this formula, one from our own calculations in space group P2_1/c."]}, "run_times": {"this_property": ["Drawing of randomly displaced supercells: 1 s on 4 vCPUs (AMD EPYC).", "r²SCAN single point, 74 runs: from 15 s (80 atoms, 4 k-points) to 84 s (100 atoms, 18 k-points) on 16 vCPUs (AMD EPYC), summing to 38 min.", "r²SCAN DFPT permittivity and Born charges with their ground state (20 atoms, 72 k-points, 200-point k-mesh for the density and further k-points of its own for the field's response): 7 s on one H100 GPU.", "phono3py and FourPhonon, phonon Boltzmann transport with three-phonon scattering and randomly sampled four-phonon processes, after a fit of force constants to given forces (20 atoms, 325 three-phonon q-points): 3.7 min on 16 vCPUs (Intel Xeon).", "Together these used 11 vCPU-hours and 7 s of an H100."]}}